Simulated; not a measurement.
{"formula": "K2CdSb2", "space_group": "C2/m", "property": "orbital make-up of the electronic states", "method": {"name": "r²SCAN+rVV10, with Löwdin's projections of the states", "program": "our DFT code", "known_error": "In our tests on 61 crystals, our DFT code and VASP agreed within 0.05 eV on a centre and 1 point on a share nine times in ten, but another choice of orbitals often changes a share by 10 to 60% of itself, and typically moves a centre by 0.1 eV, or by 0.3 for an early metal's d and 0.7 for a metal's p."}, "notes": ["Our DFT code projects the states on free atoms' orbitals, made orthogonal by Löwdin's method, and our own script averages over energy, so counts and shares are approximate.", "A shell's centre is the mean energy of the middle 80% of its filled states, over all its element's atoms, and its marks are the means around their 10% and 90% points. Its count includes its share of the bonds, so a formally empty shell has one too.", "In our tests against measurement (in arXiv:1505.05245 and arXiv:2007.11150), r²SCAN put the d states of Zn and Cd 1.6 to 3.2 eV too high.", "Energies are from the Fermi level, and states are counted down to −17 eV. A shell may have gaps between its marks, so its centre is a mean and needn't be a level. Weight in a distant band can pull a mark far out, and the centre too.", "Densities of states are of both spins, and are converged to about 5%, except beside narrow peaks and in dips. Those at the Fermi level are averaged over about 0.1 eV, so beside a steep edge they take in its tail.", "The empty d shell of K isn't projected on, though those of Ca, Sr and Ba are. So the other atoms' figures take in part of that weight, and can read up to about a fifth higher than they would beside one of those three.", "The rest of the states lies in shells that aren't named, such as most elements' outer s, or in no orbital, as between the atoms. Most metals' empty p shells aren't projected on, so their neighbours' counts and shares take in part of that weight.", "These states are calculated without spin–orbit coupling, which would split Sb 5p."], "caution": "The crystal's structure or ground state is in some doubt; see the notes after the results.", "values": {"filled_shells": {"K 3p": {"electrons_per_atom": 6.0, "centre_eV": -15.05, "lower_mark_eV": -15.3, "upper_mark_eV": -14.8}, "Cd 4d": {"electrons_per_atom": 10.0, "centre_eV": -9.43, "lower_mark_eV": -9.8, "upper_mark_eV": -9.1}, "Sb 5s": {"electrons_per_atom": 1.8, "centre_eV": -9.27, "lower_mark_eV": -10.8, "upper_mark_eV": -6.3}, "Sb 5p": {"electrons_per_atom": 4.2, "centre_eV": -2.34, "lower_mark_eV": -5.2, "upper_mark_eV": -0.8}}, "states_at_the_fermi_level_per_eV_per_atom": 0.054, "mean_states_per_eV_per_atom_in_ranges_from_the_fermi_level": {"−1.5 to 0 eV": 0.34, "−0.3 to 0 eV": 0.14, "0 to 0.3 eV": 0.082, "0 to 1.5 eV": 0.34}, "shares_at_the_fermi_level_percent": {"Sb 5p": 73, "Sb 5s": 6, "Cd 4d": 1, "the rest": 20}, "states_at_the_fermi_level_per_eV_per_atom_of_its_element": {"Cd 4d": 0.002, "Sb 5s": 0.008, "Sb 5p": 0.099}}, "structure": {"cell": {"a": 12.094, "b": 5.228, "c": 12.021, "beta": 120.07}, "sites": [["K", "4i", 0.0113, 0, 0.1869], ["K", "4i", 0.1835, 0, 0.602], ["Cd", "4i", 0.2878, 0, 0.1475], ["Sb", "4i", 0.3614, 0, 0.9473], ["Sb", "4i", 0.484, 0, 0.6111]], "relaxed_in": "r²SCAN+rVV10", "starting_structure": "a calculated one from the Alexandria database"}, "ground_state": {"method": "r²SCAN+rVV10", "program": "our DFT code", "energy_above_hull_meV_per_atom": 45, "magnetic_order": "none"}, "notes_on_the_results": {"notes": ["Within 1.5 eV of the Fermi level the density of states, per eV and atom and averaged over about 0.1 eV, is highest (0.60) at the lower end of that range. Within 1.5 eV of the Fermi level it is lowest (0.047) at +0.05 eV.", "The remaining notes are on the crystal's structure and ground state.", "The ground state's bands, in r²SCAN+rVV10, touch or overlap only slightly, and that functional can close a real gap."]}, "run_times": {"this_property": ["Our DFT code, r²SCAN+rVV10 single point with density of states (10 atoms, 8×8×8 k-mesh, 14×14×14 k-mesh for the density of states): 3.0 min on 16 vCPUs (Intel Xeon)."]}}